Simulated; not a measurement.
{"formula": "La2Pd4CuGe3", "space_group": "P-4m2", "property": "electric field gradients and quadrupole couplings", "method": {"name": "r²SCAN", "program": "our DFT code", "known_error": "In our tests on 74 crystals, 83 quadrupole couplings of various elements lay typically 10% from the measured ones, and within 25% four times in five, though small ones can be far off."}, "notes": ["The gradients are for atoms at rest. Vzz is the tensor's principal value of largest size. A coupling is the size of eQVzz/h, for the isotope's tabulated quadrupole moment Q (Stone, IAEA, INDC(NDS)-0833, 2021). A site's number counts its element's sites in the structure's order."], "caution": "Some of these results are doubtful; see the notes after them.", "structure": {"cell": {"a": 4.375, "c": 10.015}, "sites": [["La", "2g", 0, 0.5, 0.258], ["Pd", "1a", 0, 0, 0], ["Pd", "1b", 0.5, 0.5, 0], ["Pd", "2g", 0, 0.5, 0.6245], ["Cu", "1c", 0.5, 0.5, 0.5], ["Ge", "1d", 0, 0, 0.5], ["Ge", "2g", 0, 0.5, 0.8712]], "relaxed_in": "r²SCAN", "starting_structure": "a calculated one from the Alexandria database"}, "values": {"sites": {"La": {"Vzz_1e21_V_per_m2": -3.01, "asymmetry": 0.48, "isotope": "139La", "quadrupole_coupling_size_MHz": 15.0, "highest_NQR_line_MHz": 3.13}, "Pd1": {"Vzz_1e21_V_per_m2": 2.52, "asymmetry": 0.0, "isotope": "105Pd", "quadrupole_coupling_size_MHz": 40.2, "highest_NQR_line_MHz": 12.1}, "Pd2": {"Vzz_1e21_V_per_m2": 2.71, "asymmetry": 0.0, "isotope": "105Pd", "quadrupole_coupling_size_MHz": 43.3, "highest_NQR_line_MHz": 13.0}, "Pd3": {"Vzz_1e21_V_per_m2": 7.54, "asymmetry": 0.63, "isotope": "105Pd", "quadrupole_coupling_size_MHz": 120, "highest_NQR_line_MHz": 33.9}, "Cu": {"Vzz_1e21_V_per_m2": 4.01, "asymmetry": 0.0, "Vzz_axis": "along c", "isotope": "63Cu", "quadrupole_coupling_size_MHz": 21.3, "highest_NQR_line_MHz": 10.7}, "Ge1": {"Vzz_1e21_V_per_m2": -3.26, "asymmetry": 0.0, "isotope": "73Ge", "quadrupole_coupling_size_MHz": 15.5, "highest_NQR_line_MHz": 2.58}, "Ge2": {"Vzz_1e21_V_per_m2": 0.63, "asymmetry": 0.24, "isotope": "73Ge", "quadrupole_coupling_size_MHz": 3.0, "highest_NQR_line_MHz": 0.498}}}, "ground_state": {"method": "r²SCAN", "program": "our DFT code", "energy_above_hull_meV_per_atom": 7, "magnetic_order": "none"}, "notes_on_the_results": {"notes": ["By Löwdin's projections, Cu's d orbitals hold 9.76 electrons, and dxy + dx²−y² − (dxz + dyz)/2 − dz² is +0.01, with z along the axis of Vzz. These counts move charge from anions to cations, so they compare only between sites with like neighbours, and to about 0.03 electron. A positive imbalance makes Vzz more positive, but uneven p orbitals, which aren't counted, often outweigh it.", "The gradient at Pd1, Pd2 and Pd3 is what is left of large parts that cancel. In our repeats of gradients over 0.3 × 10²¹ V/m² that passed our other checks, our DFT code's and VASP's sizes differed by over a quarter at 3 of 36 sites of Pd and 12 of 55 of Pt.", "At La, Pd1, Pd2, Pd3, Ge1 and Ge2, a coarser mesh of k-points may change the gradient by up to a quarter, or by 0.04 × 10²¹ V/m² where it is small."]}, "run_times": {"this_property": ["Our DFT code, r²SCAN single point with electric field gradients (10 atoms, 2,028 k-points): 27 s on 16 vCPUs (AMD EPYC).", "Our DFT code, r²SCAN single point with electric field gradients (10 atoms, 968 k-points): 42 s on 4 vCPUs (AMD EPYC).", "Our DFT code, r²SCAN single point (10 atoms, 486 k-points): 34 s on 4 vCPUs (AMD EPYC).", "Together these used 12 vCPU-minutes."]}}